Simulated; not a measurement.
{"formula": "V2Co2Zn", "space_group": "P4/mbm", "property": "relaxed structure and formation energy", "method": {"name": "r²SCAN", "program": "dft", "known_error": "On magnetic metals in our tests, it missed measured formation enthalpies by 0.08 eV per atom and volumes by 2% on average. Its competing phases and elements may have used any of our builds. Put on one zero, their energies agreed within 0.13 meV per atom in nine of ten, but about one magnetic run in fifty ended in another state."}, "notes": ["A learned potential took the relaxation's first steps, and DFT finished it. No distortion of lower symmetry was looked for, except any that an order of spins or orbitals brings, so the crystal may be unstable against one.", "The hull is built from a list of measured and predicted phases of these elements, in the same method. Most of those were relaxed by a learned potential and then loosely by DFT, which in a few left the potential's cell as it was.", "In our tests the cohesive energies of 22 transition metals missed by 0.4 eV per atom on average, and a compound carries its elements' errors in proportion.", "The states at the Fermi level are averaged over about 0.1 eV.", "The formation energy is relative to bcc V, ferromagnetic fcc Co (lower in r²SCAN than its usual form) and hcp Zn.", "Our list of phases has no other structure of this formula, so none was compared.", "r²SCAN puts the magnetic metals Cr, Fe and Co too low in energy beside many of their compounds, so one that has been made can seem unstable, most of all where that element is among its competing phases. In our tests, the formation energies of CoSb, Co₂P, Zr₂Co, HfCo₂, FeGe, FeSi and Cr₃Si lay about 0.1 to 0.2 eV per atom above measured ones, but those of Pt's alloys with Cr or Fe (CrPt₃, FePt, FePt₃ and Fe₃Pt) lay about as far below.", "r²SCAN can give a metal moments that are too large, or that the real one lacks, and can choose the wrong order."], "structure": {"cell": {"a": 6.669, "c": 2.754}, "sites": [["V", "4g", 0.1678, 0.6678, 0], ["Co", "4h", 0.3697, 0.8697, 0.5], ["Zn", "2b", 0, 0, 0.5]], "relaxed_in": "r²SCAN", "before_relaxation": {"source": "a calculated one from the Alexandria database", "space_group": "P4/mbm", "cell": {"a": 6.827, "c": 2.681}, "sites": [["V", "4g", 0.167, 0.667, 0], ["Co", "4h", 0.3712, 0.8712, 0.5], ["Zn", "2b", 0, 0, 0.5]]}}, "values": {"formation_energy_eV_per_atom": -0.027, "energy_above_hull_meV_per_atom": 128, "cohesive_energy_eV_per_atom": 4.08, "band_gap_eV": 0.0, "states_at_fermi_level_per_eV_per_atom": 0.5, "unenhanced_sommerfeld_coefficient_mJ_per_K2_per_mol_of_atoms": 1.17, "density_g_per_cm3": 7.73, "volume_Å3_per_atom": 12.25, "magnetic_order": "antiferromagnetic", "kind_of_order_is_decided_in_this_method": true, "net_moment_μB_per_formula_unit": 0.0, "dimensions_of_bonding": 3, "is_polar": false, "nearest_neighbours_Å": {"V–Co": 2.35, "Co–Zn": 2.61}, "neighbours": {"V": "6 Co (2 at 2.35 and 4 at 2.43 Å), 2 V at 2.75 Å and 4 Zn at 2.84 Å", "Co": "6 V (2 at 2.35 and 4 at 2.43 Å), 3 Co (1 at 2.46 and 2 at 2.75 Å) and 2 Zn at 2.61 Å", "Zn": "4 Co at 2.61 Å, 2 Zn at 2.75 Å and 8 V at 2.84 Å"}, "lowest_mixture_of_other_formulas": [{"formula": "VCo2Zn", "space_group": "Fm-3m", "share_of_atoms": 0.654, "formation_energy_eV_per_atom": -0.155, "structure_is_from": "the Materials Project"}, {"formula": "V3Co", "space_group": "Pm-3n", "share_of_atoms": 0.291, "formation_energy_eV_per_atom": -0.16, "structure_is_from": "the Materials Project"}, {"formula": "VZn2", "space_group": "I4/mmm", "share_of_atoms": 0.054, "formation_energy_eV_per_atom": -0.12, "structure_is_from": "Alexandria"}], "energy_above_that_mixture_meV_per_atom": 128}, "run_times": {"relaxation_and_ground_state": ["The learned potential PET-OMat, first guess at the structure, which DFT may not use (10 atoms): 7 s on 4 vCPUs (Intel Xeon).", "r²SCAN single point, 17 runs: from 9 s (10 atoms, 256 k-points, light settings) to 68 s (20 atoms, 128 k-points, spin-polarised, light settings) on 4 vCPUs (AMD EPYC), summing to 8.0 min.", "r²SCAN single point, 7 runs (spin-polarised): from 13 s (10 atoms, 704 k-points) to 42 s (20 atoms, 160 k-points, light settings) on 16 vCPUs (AMD EPYC), summing to 2.5 min.", "r²SCAN relaxation, 5 runs (10 atoms, 288 k-points, spin-polarised): from 21 s (8 steps) to 29 s (7 steps) on 16 vCPUs (AMD EPYC), summing to 2.1 min.", "r²SCAN single point (20 atoms, 128 k-points, spin-polarised, light settings): 77 s on 4 vCPUs (AMD EPYC).", "r²SCAN single point with band energies (10 atoms, 704 k-points, bands at 294 k-points, spin-polarised): 23 s on 16 vCPUs (AMD EPYC).", "Together these used 2.0 vCPU-hours."]}}